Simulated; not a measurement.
{"material": "amorphous Si₃₇Al₃₃La₃₀ oxide", "family": "amorphous high-κ oxides", "design": {"base": "Al", "second": "Si", "second_percent": 37, "third": "La", "third_percent": 30, "fourth": null, "fourth_percent": 0, "nitrogen": 0}, "nominal_atomic_percent": {"Al": 12.29, "La": 11.17, "O": 62.76, "Si": 13.78}, "method": "One cell of this glass, which learned potentials quenched from the melt and DFT then relaxed. One cell's values scatter about the glass's. Springs kept the hot anions from pairing. So fast a quench leaves more disorder than a real glass has, and the composition may really crystallise or unmix. VASP then calculated the cells in r²SCAN+rVV10 at one k-point, without spin. A cell counts as relaxed if no force is over 0.15 eV/Å. A learned potential proposes how the ions follow a strain or a field, and directions in which it slides are pinned. That can leave one cell's modulus a fifth too high. The moduli are Voigt's averages, an upper bound. Neighbours are counted within 1.32 times the cation's usual distance to its three nearest anions, and their means are over the cations. The mean bond length averages each kind of bond's median. The formation energy is from the elements' crystals and molecules, whose runs had their own cutoff and k-meshes, with no correction. The electrons' responses are plain r²SCAN's. The spectrum is of independent electrons on a finer mesh, with the empty bands raised by HSE06's shift. Tauc's line is fitted where α is 30,000 to 200,000 per cm, and no gap is given where it ends well below the cells' lowest transitions. The index is at 633 nm, from ε∞ in a finite field, with that spectrum's dispersion.", "check_against_measurements": {"summary": "Against measurements on dense films and bulk glasses of oxides and oxynitrides, this method's mean error, and its root-mean-square error in a change, were: density 1% low and 5% (45 cases); Young's modulus 18% low and 21% (29 cases); index 1% high and 3% (34 cases); dielectric constant κ 3% low and 37% (76 cases); Tauc gap 13% low and 23% (31 cases, and 1 with no value). Over amorphous materials of all sorts, they were 1% high and 2% for 50 bond lengths, and 1% high and 13% for 53 coordination numbers. No formation energy or thermal conductivity was compared.", "properties": {"density": {"bar": "met", "least_change_taken_as_resolved": "12%"}, "Young's modulus": {"bar": "missed, with an error in a change of 21% (23% among films), against a bar of 11% and 64% for predicting no change", "least_change_taken_as_resolved": "26%"}, "refractive index": {"bar": "missed, with an error in a change of 4.1% among films, against a bar of 3.5% and 19% for predicting no change", "least_change_taken_as_resolved": "7%"}, "dielectric constant κ": {"bar": "missed, with an error in a change of 37% (45% among films), against a bar of 15% and 90% for predicting no change", "least_change_taken_as_resolved": "57%"}, "Tauc gap": {"bar": "missed, with an error in a change of 23%, against a bar of 9% and 39% for predicting no change", "least_change_taken_as_resolved": "26%"}, "mean bond length": {"bar": "missed, with an error in a change of 2.7% among films, against a bar of 2% and 22% for predicting no change", "least_change_taken_as_resolved": "4%"}, "mean coordination number": {"bar": "missed, with an error in a change of 13% (15% among films), against a bar of 10% and 69% for predicting no change", "least_change_taken_as_resolved": "17%"}}}, "known_limit": "In the comparison with measurements, five of nine films with much La or Zr had a calculated κ of 1.6 to 1.8 times the measured one, though two of LaLuO₃ had a third too little. So a rise in κ that comes from adding either may not be real.", "atoms_in_the_cell": {"Al": 13, "La": 11, "O": 64, "Si": 14}, "density_g_per_cm3": 3.946, "youngs_modulus_gpa": 87.135, "mean_coordination": 4.947, "mean_bond_length_angstrom": 2.035, "formation_energy_ev_per_atom": -3.33, "static_dielectric_constant": 10.002, "refractive_index": 1.725, "tauc_gap_ev": 6.562, "bulk_modulus_gpa": 85.148, "shear_modulus_gpa": 32.771, "electronic_dielectric_constant": 2.928, "hse06_gap_between_levels_at_gamma_ev": 5.797, "failures": [], "structure_from_the_learned_potential": {"cubic_cell_side_angstrom": 11.163, "positions_angstrom": {"Al": [[3.108, 7.213, 7.213], [3.16, 7.733, 0.698], [0.602, 8.401, 7.59], [2.028, 4.293, 7.454], [6.465, 8.321, 0.658], [5.409, 0.344, 7.661], [3.035, 1.556, 6.431], [4.255, 2.974, 8.959], [3.32, 2.288, 0.817], [1.906, 6.292, 9.721], [6.47, 10.685, 5.165], [4.808, 1.808, 3.871], [6.533, 7.306, 5.428]], "La": [[4.638, 9.161, 3.271], [5.704, 5.245, 10.793], [1.484, 2.519, 3.586], [0.338, 9.779, 2.398], [0.148, 4.202, 0.104], [8.15, 7.972, 8.518], [6.253, 0.966, 10.834], [10.537, 10.958, 9.549], [9.167, 1.539, 3.04], [9.888, 3.527, 7.145], [4.303, 4.991, 4.396]], "O": [[4.546, 7.939, 7.859], [4.774, 8.104, 1.218], [5.637, 4.869, 2.174], [5.025, 4.498, 8.5], [2.445, 9.39, 0.799], [9.068, 7.153, 10.435], [10.629, 1.3, 7.588], [8.823, 9.777, 7.0], [9.836, 5.839, 4.752], [8.088, 10.754, 4.574], [6.035, 8.995, 5.37], [9.712, 3.534, 9.562], [2.985, 2.774, 7.749], [10.402, 3.541, 3.559], [9.523, 2.828, 0.858], [3.855, 9.668, 9.864], [10.635, 8.569, 9.047], [7.383, 9.846, 0.119], [10.608, 7.268, 6.829], [6.169, 2.789, 4.478], [8.117, 7.151, 6.141], [7.256, 5.733, 8.516], [6.856, 9.148, 2.354], [8.571, 1.175, 10.135], [0.943, 7.259, 4.094], [7.182, 3.279, 10.744], [9.275, 10.451, 2.115], [3.599, 2.484, 5.022], [3.959, 0.172, 6.81], [3.616, 7.324, 4.527], [1.871, 7.477, 8.478], [9.709, 8.626, 4.696], [4.199, 3.171, 10.715], [8.319, 5.099, 2.772], [1.469, 1.094, 5.816], [10.96, 5.716, 2.336], [7.151, 0.676, 1.834], [2.301, 9.493, 3.867], [8.617, 2.364, 5.427], [1.511, 11.137, 10.178], [10.734, 9.08, 0.324], [0.706, 3.856, 6.439], [5.778, 5.871, 6.242], [1.581, 4.685, 9.137], [6.022, 10.076, 8.501], [10.493, 11.032, 5.265], [6.009, 7.968, 10.035], [5.339, 1.63, 8.796], [2.136, 6.95, 1.857], [6.376, 6.696, 3.791], [6.561, 0.911, 6.377], [3.711, 0.585, 0.318], [0.586, 10.187, 7.435], [1.999, 8.287, 6.271], [6.93, 3.58, 6.931], [3.375, 6.514, 10.617], [0.256, 0.847, 2.725], [3.964, 2.3, 2.448], [7.08, 6.704, 1.109], [2.099, 4.889, 3.512], [1.711, 2.914, 1.05], [5.268, 0.14, 4.05], [0.487, 6.636, 10.709], [3.02, 5.544, 6.7]], "Si": [[2.197, 8.124, 4.691], [9.829, 5.017, 3.357], [6.882, 5.854, 2.481], [8.717, 2.742, 10.598], [9.22, 10.026, 5.476], [0.251, 0.333, 6.544], [10.52, 7.813, 10.532], [1.295, 6.152, 2.934], [5.032, 8.88, 9.063], [9.642, 7.23, 5.561], [6.253, 4.972, 7.535], [7.067, 2.421, 5.779], [7.749, 10.32, 1.681], [2.825, 10.525, 10.836]]}}, "structure_relaxed_by_dft": {"cubic_cell_side_angstrom": 11.152, "positions_angstrom": {"Al": [[3.111, 7.205, 7.203], [3.156, 7.733, 0.69], [0.608, 8.389, 7.591], [2.032, 4.281, 7.425], [6.467, 8.305, 0.657], [5.414, 0.335, 7.661], [3.042, 1.542, 6.43], [4.241, 2.965, 8.956], [3.317, 2.292, 0.833], [1.902, 6.278, 9.705], [6.457, 10.667, 5.158], [4.81, 1.808, 3.872], [6.524, 7.289, 5.425]], "La": [[4.631, 9.15, 3.261], [5.682, 5.246, 10.771], [1.484, 2.531, 3.619], [0.332, 9.789, 2.415], [0.159, 4.167, 0.078], [8.126, 7.964, 8.522], [6.241, 0.97, 10.825], [10.532, 10.952, 9.54], [9.145, 1.556, 3.02], [9.9, 3.507, 7.117], [4.307, 4.988, 4.371]], "O": [[4.549, 7.934, 7.846], [4.771, 8.101, 1.211], [5.626, 4.855, 2.173], [5.004, 4.482, 8.487], [2.451, 9.392, 0.801], [9.05, 7.167, 10.44], [10.631, 1.291, 7.577], [8.802, 9.76, 6.99], [9.825, 5.83, 4.753], [8.072, 10.748, 4.557], [6.029, 8.976, 5.364], [9.686, 3.539, 9.532], [2.974, 2.757, 7.748], [10.397, 3.538, 3.565], [9.504, 2.843, 0.846], [3.845, 9.677, 9.842], [10.63, 8.563, 9.044], [7.375, 9.84, 0.109], [10.607, 7.267, 6.822], [6.177, 2.781, 4.469], [8.104, 7.134, 6.145], [7.225, 5.736, 8.517], [6.861, 9.128, 2.348], [8.57, 1.17, 10.124], [0.93, 7.279, 4.078], [7.156, 3.27, 10.72], [9.269, 10.452, 2.101], [3.614, 2.49, 5.038], [3.965, 0.157, 6.81], [3.61, 7.318, 4.521], [1.878, 7.472, 8.475], [9.682, 8.61, 4.682], [4.181, 3.168, 10.707], [8.313, 5.076, 2.767], [1.484, 1.075, 5.806], [10.942, 5.721, 2.33], [7.134, 0.675, 1.836], [2.305, 9.506, 3.873], [8.62, 2.358, 5.422], [1.521, 0.025, 10.188], [10.748, 9.066, 0.339], [0.733, 3.829, 6.383], [5.767, 5.857, 6.231], [1.567, 4.675, 9.105], [6.033, 10.064, 8.5], [10.49, 11.0, 5.259], [5.991, 7.958, 10.032], [5.331, 1.628, 8.785], [2.136, 6.959, 1.85], [6.382, 6.683, 3.787], [6.556, 0.906, 6.369], [3.733, 0.586, 0.345], [0.595, 10.167, 7.432], [1.992, 8.275, 6.269], [6.918, 3.568, 6.934], [3.371, 6.504, 10.604], [0.237, 0.864, 2.762], [3.95, 2.313, 2.465], [7.072, 6.687, 1.105], [2.091, 4.901, 3.505], [1.702, 2.901, 1.063], [5.257, 0.138, 4.044], [0.486, 6.618, 10.698], [3.02, 5.538, 6.69]], "Si": [[2.194, 8.128, 4.689], [9.82, 5.013, 3.354], [6.878, 5.837, 2.478], [8.695, 2.744, 10.573], [9.199, 10.014, 5.463], [0.264, 0.319, 6.531], [10.515, 7.805, 10.531], [1.287, 6.165, 2.924], [5.025, 8.878, 9.055], [9.63, 7.221, 5.564], [6.237, 4.962, 7.528], [7.066, 2.413, 5.778], [7.742, 10.311, 1.674], [2.832, 10.532, 10.835]]}}, "run_times": ["melt and quench on the learned potential PET-MAD-S 1.6, 2 runs (102 atoms): 4,262 to 7,501 s each on 4 vCPUs (AMD EPYC, Intel Xeon).", "r²SCAN+rVV10 relaxation in VASP, 6 runs (102 atoms): 333 to 1,631 s each on 16 vCPUs (AMD EPYC, Intel Xeon).", "r²SCAN response to a field in VASP, 4 runs (102 atoms): 1,569 to 2,797 s each on 16 vCPUs (AMD EPYC).", "r²SCAN+rVV10 force constants in VASP, 4 runs (102 atoms): 667 to 1,302 s each on 16 vCPUs (AMD EPYC, Intel Xeon).", "r²SCAN+rVV10 elastic constants in VASP, 6 runs (102 atoms): 897 to 2,466 s each on 16 vCPUs (AMD EPYC, Intel Xeon).", "HSE06 levels in VASP, 4 runs (102 atoms): 249 to 370 s each on 16 vCPUs (AMD EPYC, Intel Xeon).", "r²SCAN optical spectrum in VASP, 4 runs (102 atoms): 511 to 1,008 s each on 16 vCPUs (AMD EPYC, Intel Xeon).", "melt and quench on the learned potential PET-MAD-S 1.6 (with VASP's single points, to correct its pressure), 4 runs (102 atoms): 3,894 to 4,117 s each on 4 vCPUs (Intel Xeon).", "r²SCAN response to a field in VASP (again, by damped steps, as the Born charges had missed their sum rule) (102 atoms): 3,054 s on 16 vCPUs (AMD EPYC)."]}